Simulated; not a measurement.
{"formula": "Ag2SiTeS4", "space_group": "P1", "property": "surface energy and band edges", "of": {"face": "(0 1 0)", "terminations": ["half a plane of Ag, with Te at 0.69 Å beneath it as cut", "half a plane of Ag, with S at 0.43 Å beneath it as cut"]}, "method": {"name": "r²SCAN+rVV10 on a slab", "program": "dft"}, "notes": ["The cut leaves half of one plane on each side, and a face that ends in a whole plane can have very different values.", "The slab's two sides differ, so its energy and stress are their means, and any pair of numbers is in the order of the terminations.", "The slab is bare and stoichiometric. A learned potential (PET-OMat) chose its cut.", "The values leave out spin–orbit coupling.", "The remaining notes are on the crystal's structure and ground state.", "r²SCAN+rVV10 puts Cu's and Ag's filled d levels too high, so such a compound's gap is typically 0.6 to 1.1 eV too narrow, and can close."], "caution": "Some of these results are doubtful; see the notes after them.", "values": {"mean_surface_energy_J_per_m2": null, "ionisation_energy_eV": null, "electron_affinity_eV": null}, "structure": {"cell": {"a": 5.889, "b": 6.099, "c": 6.339, "alpha": 107.43, "beta": 114.64, "gamma": 106.56}, "sites": [["Ag", "1a", 0, 0, 0], ["Ag", "1a", -0.0415, 0.314, 0.5721], ["Si", "1a", 0.3673, 0.8743, 0.6655], ["Te", "1a", 0.6121, 0.4493, 0.2135], ["S", "1a", 0.0026, -0.1126, 0.3839], ["S", "1a", 0.3082, 0.8227, 0.9568], ["S", "1a", 0.4356, 0.5498, 0.5313], ["S", "1a", 0.7343, 0.2305, 0.8412]], "relaxed_in": "r²SCAN+rVV10", "starting_structure": "a calculated one from the Alexandria database", "slab": {"atoms": 64, "thickness_A": 20.5, "surface_cell": {"a": 5.89, "b": 11.54, "gamma": 87.0}}}, "ground_state": {"method": "r²SCAN+rVV10", "program": "dft", "energy_above_hull_meV_per_atom": 59, "magnetic_order": "none"}, "notes_on_the_results": {"notes": ["As cut, the slab has an electric field inside, from a polar cut or from charge that passes between its sides, and it wasn't relaxed. Another termination of this face needn't have one. Such a field tilts a slab's levels, and makes its energy depend on its thickness. So its figures are unreliable, and none is given as a value.", "The cut breaks 5.9 Ag–S (2.63 to 2.93 Å), 4.4 Ag–Te (2.87 to 3.23 Å) and 2.9 Te–S (2.82 Å) bonds per nm², besides 2.9 Ag–S (3.21 Å) contacts, for the two new faces together.", "The remaining notes are on the crystal's structure and ground state.", "The crystal's relaxation moved far from the starting structure."], "on_the_method": {"known_error": "None applies, since it gives no value."}}, "run_times": {"this_property": ["The learned potential PET-OMat, first guess at the structure, which DFT may not use (8 atoms): 9 s on 4 vCPUs (AMD EPYC).", "The learned potential PET-OMat, screening and relaxations of candidate slabs, 5 runs (at most 128 atoms): from 56 s (1 face) to 3.7 min (13 faces) on 16 vCPUs, summing to 8.2 min.", "r²SCAN+rVV10 single point, 23 runs: from 10 s (16 atoms, 40 k-points) to 7.4 min (64 atoms, 45 k-points, cell with vacuum) on 16 vCPUs, summing to 34 min.", "r²SCAN+rVV10 single point, 5 runs (8 atoms): from 14 s (80 k-points) to 31 s (108 k-points) on 4 vCPUs (Intel Xeon), summing to 2.0 min.", "r²SCAN+rVV10 relaxation in a fixed cell (48 atoms, 6 k-points, cell with vacuum, 14 steps): 2.1 min on 16 vCPUs (Intel Xeon).", "r²SCAN+rVV10 single point with band energies, 2 runs (8 atoms, bands at 1 k-point): 13 s (4×4×4 k-mesh) and 16 s (100 k-points) on 4 vCPUs (Intel Xeon).", "HSE06 single point with band energies (8 atoms, 100 k-points, bands at 7 k-points): 22 s on 16 vCPUs (AMD EPYC).", "Together these used 12 vCPU-hours.", "These runs were for 9 cuts of its faces together."]}}